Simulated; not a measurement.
{"formula": "PdAu2Zn", "space_group": "P4/mmm", "property": "Mössbauer parameters", "of": {"nucleus": "197Au"}, "method": {"name": "r²SCAN", "program": "dft", "known_error": "Those of linear gold(I) were 11 to 38% too small, and those of square-planar gold(III) up to 1.9 mm/s off, most of all where the measured one is near zero."}, "notes": ["Spin–orbit coupling is left out, which can move the gradients at and beside Au. In our tests it moved some heavy elements' by next to nothing, and Bi's in Bi₂Se₃ by over half."], "values": {"sites": {"Au": {"isomer_shift_mm_per_s": null, "quadrupole_splitting_mm_per_s": -1.51, "Vzz_1e21_V_per_m2": -13.6, "asymmetry": 0.53, "Vzz_axis": "at right angles to c"}}}, "structure": {"cell": {"a": 3.96, "c": 4.032}, "sites": [["Pd", "1a", 0, 0, 0], ["Au", "2e", 0, 0.5, 0.5], ["Zn", "1c", 0.5, 0.5, 0]], "relaxed_in": "r²SCAN", "starting_structure": "a calculated one from the Alexandria database"}, "ground_state": {"method": "r²SCAN", "program": "dft", "energy_above_hull_meV_per_atom": 0, "magnetic_order": "none"}, "notes_on_the_results": {"notes": ["The parameters are for atoms at rest. Velocities are for the γ ray of 77.3 keV. The splitting has the sign of eQVzz, for the ground level's tabulated quadrupole moment Q of +547 mb (Stone, IAEA, INDC(NDS)-0833, 2021).", "At Au the isomer shift comes out as +0.87 mm/s.", "By Löwdin's projections in the DFT code, Au's d orbitals hold 9.76 electrons, and dxy + dx²−y² − (dxz + dyz)/2 − dz² is +0.02, with z along the axis of Vzz. These counts move charge from anions to cations, so they compare only between sites with like neighbours, and to about 0.03 electron. A positive imbalance makes Vzz more positive, but uneven p orbitals, which aren't counted, often outweigh it.", "The isomer shift is against a source in Pt, from the density at the nucleus by a straight line that is fitted to the measured shifts of 12 sites. It misses those by nearly a fifth of their range, so the shift isn't given as a value."]}, "run_times": {"this_property": ["r²SCAN single point with electric field gradients (4 atoms, 15,200 k-points): 94 s on 4 vCPUs (Intel Xeon).", "r²SCAN single point with electric field gradients on a coarser k-mesh as a check (4 atoms, 6,300 k-points): 16 s on 4 vCPUs (Intel Xeon).", "r²SCAN single point (4 atoms, 3,168 k-points): 23 s on 4 vCPUs (AMD EPYC).", "Together these used 8.9 vCPU-minutes."]}}